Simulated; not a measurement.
{"formula": "CaAl2S4", "space_group": "Fddd", "property": "band gap", "method": {"name": "HSE06, without phonons or spin–orbit coupling, but for the values that name the coupling", "program": "dft"}, "notes": ["Coordinates of k are in the reciprocal axes of the conventional cell."], "structure": {"origin_choice": 2, "cell": {"a": 12.084, "b": 20.072, "c": 20.233}, "sites": [["Ca", "8a", 0.125, 0.125, 0.125], ["Ca", "8b", 0.125, 0.125, 0.625], ["Ca", "16g", 0.125, 0.125, 0.3731], ["Al", "32h", 0.0841, 0.3038, 0.2499], ["Al", "32h", 0.1228, 0.2615, 0.7505], ["S", "32h", 0.001, 0.0002, 0.9155], ["S", "32h", 0.0011, 0.2503, 0.6661], ["S", "32h", 0.004, 0.3445, 0.4988], ["S", "32h", 0.0146, 0.079, 0.7509]], "relaxed_in": "r²SCAN", "starting_structure": "a calculated one from the Materials Project"}, "values": {"band_gap_eV": 4.58, "gap_type": "indirect", "valence_top_at": "zone-boundary point k = (0, 1, 0)", "conduction_bottom_at": "Γ", "least_direct_gap_eV": 4.72, "least_direct_gap_at": "Γ", "band_gap_with_spin_orbit_eV": 4.58}, "measured": ["The measured optical gap is 4.83 eV, at 13 K, by optical absorption, on a single crystal, taken here to be of the form with space group Fddd (Oh et al., Journal of Physics and Chemistry of Solids, 2000).", "A measured optical gap includes the effect of vibrations, which usually narrow it, by as much as 1 eV in the widest gaps. The exciton's binding lowers it too, and only some calculations include that. It can lie above a calculated one where the gap is indirect or forbidden, or where it is read from a Tauc plot, which depends on the kind of transition that is assumed.", "Measured: band gap 4.63 eV (single crystal, 300 K, optical energy gap)."], "ground_state": {"method": "r²SCAN", "program": "dft", "energy_above_hull_meV_per_atom": 0, "band_gap_eV": 3.88, "magnetic_order": "none"}, "notes_on_the_results": {"notes": ["Spin–orbit coupling doesn't change the gap in r²SCAN on this structure, and so is taken not to change HSE06's."], "on_the_method": {"known_error": "In our tests on crystals other than halides to which it gave 4 to 6 eV, HSE06 missed 14 measured band gaps by 0.4 eV on average, nearly always too narrow, and 28 edges of absorption by as much, either way."}}, "run_times": {"this_property": ["HSE06 single point with band energies (56 atoms, 4 k-points, bands at 3 k-points): 46 s on 32 vCPUs (AMD EPYC).", "r²SCAN+SOC single point with band energies (56 atoms, 2×2×2 k-mesh, with a search for the band edges over many further k-points): 89 s on 16 vCPUs (AMD EPYC).", "Together these used 48 vCPU-minutes.", "Of these, the runs added for a study of the band edges with spin–orbit coupling (methods run: r²SCAN+SOC) used 24 vCPU-minutes.", "A calculation may also rest on runs that weren't added for it."]}}